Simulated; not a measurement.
{"formula": "Hf5Ge4", "space_group": "Pnma", "property": "Bader charges", "method": {"name": "r²SCAN, with Bader's analysis of the density", "program": "our DFT code", "known_error": "In our tests on over 100 crystals, our DFT code's and VASP's mean charges of an element differed by 0.01 e in the median, and by about 0.3 e at most, in perchlorates, where our DFT code's match a calculation with all the electrons."}, "notes": ["Sites are numbered by element in the order of the structure's list, and are given only where an element's atoms differ by 0.05 e or more.", "A Bader charge is not an oxidation state: in a salt it's usually smaller, and in an alloy it also counts how the atoms share the space.", "Our own script averages the atoms' charges, and gives any maximum of the density on a bond between two like atoms of a non-metal or metalloid to those atoms.", "Electrons between the atoms, as in an electride, count as an atom's unless the density has a maximum there.", "The values leave out spin–orbit coupling."], "values": {"mean_charges_e": {"Hf": 1.32, "Ge": -1.65}, "charges_of_unlike_sites_e": {"Hf1": 1.15, "Hf2": 1.4, "Hf3": 1.34, "Ge1": -1.63, "Ge2": -1.58, "Ge3": -1.7}, "mean_basin_volumes_Å3": {"Hf": 15.3, "Ge": 22.7}}, "structure": {"cell": {"a": 7.026, "b": 13.413, "c": 7.105}, "sites": [["Hf", "4c", 0.1837, 0.25, 0.0027], ["Hf", "8d", 0.0164, 0.0953, 0.3232], ["Hf", "8d", 0.1432, 0.6235, 0.1659], ["Ge", "4c", 0.0558, 0.25, 0.6127], ["Ge", "4c", 0.3228, 0.25, 0.3541], ["Ge", "8d", 0.1998, 0.0409, 0.9651]], "relaxed_in": "r²SCAN", "starting_structure": "a calculated one from the Materials Project"}, "ground_state": {"method": "r²SCAN", "program": "our DFT code", "energy_above_hull_meV_per_atom": 0, "magnetic_order": "none"}, "run_times": {"this_property": ["Our DFT code, r²SCAN single point with Bader charges (36 atoms, 144 k-points): 66 s on 16 vCPUs (AMD EPYC)."]}}